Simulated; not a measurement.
{"conductor": "Cu (fcc)", "boundary": "Σ27 (115)[1-10] symmetric tilt boundary", "disorientation_deg": 31.6, "guest": "F", "series": ["The resistance that guests add to the Σ27 (115)[1-10] symmetric tilt boundary of Cu (fcc)", "The resistance that F adds to conductors' grain boundaries"], "method": "Landauer transmission at zero bias between two semi-infinite perfect crystals, from plane-wave PAW DFT in our DFT code, in r²SCAN, PBEsol and LAK (the meta-GGA of Lebeda, Aschebrock and Kümmel), all on one structure. The junction's potential comes from a slab of 162 atoms, with about 15 Å or more of each crystal, k-points that span 38 Å or more, a Gaussian smearing of 0.1 eV and no search for lower electronic states. Each crystal's potential comes from a bulk run of its own. The plane waves fade out smoothly around 570 eV in r²SCAN, 510 eV in PBEsol and 570 eV in LAK. The conductance per area, G, is averaged over the electrons' energies at 300 K, with the atoms at rest, and is summed over 626 inequivalent k-points in r²SCAN, which the program refined. With G₁ and G₂ the perfect crystals' ballistic conductances, the specific resistance is 1/G − (1/G₁ + 1/G₂)/2, a formula that takes the arriving electrons' directions to be randomised. 1 fΩ m² is 10⁻¹⁵ Ω m². Those sizes and methods are of the cell with 3.01 guests per nm². The clean boundary has the same cutoffs, in its own repeat.", "structure_found_by": "The clean boundary is flat, ordered and at 0 K. 4,129 trials on interatomic potentials, ranked by the learned potential PET-MAD, proposed its forms. r²SCAN relaxed the best in a periodic bicrystal, whose boundaries are about 12 Å apart, and this is the lowest that ended soundly, or the simplest that ties with it. It was then set between two perfect crystals at r²SCAN's lattice, which were held at the offset of that bicrystal's grains, and r²SCAN relaxed the 26 Å between them again, in a slab with about 7 Å or more of each. At 1.0 guests per nm², a learned potential proposed the guest's sites, r²SCAN relaxed 9 of them, and the lowest sound one was taken. Each denser cell starts from that site in a smaller repeat, with no new search, so it needn't be the lowest form at its coverage, and whether it would form wasn't calculated. Every cell was relaxed as a bicrystal with guests at one of its two boundaries, whose grains could part and slide, and then between perfect crystals as the clean one was. The guests are an ordered array, and not a random one. The dilute guest had no moment over 0.1 μB, so no cell has spin.", "tests": "On 15 ordered grain boundaries in 11 conductors, 25 Å of each crystal in the slab changed the resistance by at most 0.5%. Relaxing a region about 10 Å thicker around each of those boundaries changed its resistance by at most 2%. As a second code, SIESTA with TBtrans repeated 200 of our smaller ordered boundaries in PBEsol, on the same structures and by the same formula. Of those, 95 had a guest, and 183 were drawn at random. It gave no result on 2 more. Our DFT code's whole resistance differed from SIESTA's by a median 1.3%, and by at most 20%. In seven null tests, in which the guest was the host's own atom in a shaken supercell, the resistance came within 1.5% of the clean boundary's, and our margin for a real change is twice that. Without the refined run, what the guests add in the main method moved by a median 0.2% of the clean boundary's resistance, and by at most 3%, in 51 cells of 19 cases. A null test at copper's coherent twin was then 3.6% off, so without that run the margin is 7% at a boundary that reflects under a tenth.", "lab_check": "We found no usable measurement of what a known amount of an impurity adds to a boundary's resistance. On elemental metals' clean boundaries this method missed its lab check, as in earlier studies, since real polycrystals resisted up to several times as much.", "doubts": ["Some of these results are doubtful; see the notes after them."], "the_dilute_site": {"about": "In r²SCAN, PBEsol and RPBE, on r²SCAN's structures, scaled to each method's lattice, at a fixed length and at 0 K. A negative energy favours the boundary over the guest's lowest site in the bulk. In 20 tests, twice the area moved such an energy by about 0.04 eV on average (3 to 6% of the mean size), and by 0.2 eV at most. The lab check above isn't of these energies.", "sort": "in place of Cu", "distance_from_the_boundary's_plane_A": 1.63, "segregation_energy_eV": {"r²SCAN": -0.38, "PBEsol": -0.36, "RPBE": -0.31}}, "by_coverage": [{"guests_per_nm2": 1.0, "guests'_spacing_along_their_rows_and_between_those_A": [7.6, 13.2], "doubts": ["Some of these results are doubtful; see the notes after them."], "results": {"r²SCAN": {"specific_resistance_fOhm_m2": 0.208, "conductance_per_fOhm_m2": 0.9151, "perfect_crystal's_ballistic_conductance_per_fOhm_m2": 1.13, "percent_of_channels_reflected": 19.0, "program's_estimate_of_the_k_sum's_error_in_the_conductance_percent": 0.4}, "PBEsol": {"specific_resistance_fOhm_m2": 0.206, "conductance_per_fOhm_m2": 0.9186, "perfect_crystal's_ballistic_conductance_per_fOhm_m2": 1.13, "percent_of_channels_reflected": 18.9, "program's_estimate_of_the_k_sum's_error_in_the_conductance_percent": 0.4}, "LAK": {"specific_resistance_fOhm_m2": 0.211, "conductance_per_fOhm_m2": 0.9103, "perfect_crystal's_ballistic_conductance_per_fOhm_m2": 1.13, "percent_of_channels_reflected": 19.2, "program's_estimate_of_the_k_sum's_error_in_the_conductance_percent": 0.3}}, "clean_boundary's_specific_resistance_fOhm_m2": {"r²SCAN": 0.121, "PBEsol": 0.122, "LAK": 0.124}, "added_resistance_fOhm_m2": {"r²SCAN": 0.086, "PBEsol": 0.084, "LAK": 0.087}, "added_as_percent_of_the_clean": {"r²SCAN": 71, "PBEsol": 69, "LAK": 70}, "agreement": "All 3 methods with a value have it raise the resistance, by 69% to 71%.", "in_r²SCAN": {"guest's_neighbours_within_1.25_times_its_shortest_bonds_A": {"Cu": [2.12, 2.2, 2.2, 2.65, 2.66, 2.69]}, "widening_over_the_clean_boundary_A": 0.0, "grains'_slide_from_the_start_A": 0.0, "largest_change_in_a_distance_under_3.5_A_from_the_start_A": 0.02, "guest's_Bader_charge_e": -0.76}, "notes_on_the_results": {"doubts": ["In r²SCAN and PBEsol and LAK this cell or the clean one lacks the second, refined self-consistent run, so their difference is less sure.", "An atom moved by 1.0 Å in the last relaxation, so this form differs from the bicrystal's."]}}, {"guests_per_nm2": 3.01, "guests'_spacing_along_their_rows_and_between_those_A": [2.5, 13.1], "doubts": ["Some of these results are doubtful; see the notes after them."], "results": {"r²SCAN": {"specific_resistance_fOhm_m2": 0.343, "conductance_per_fOhm_m2": 0.8141, "perfect_crystal's_ballistic_conductance_per_fOhm_m2": 1.13, "percent_of_channels_reflected": 27.9, "program's_estimate_of_the_k_sum's_error_in_the_conductance_percent": 0.4}, "PBEsol": {"specific_resistance_fOhm_m2": 0.33, "conductance_per_fOhm_m2": 0.8244, "perfect_crystal's_ballistic_conductance_per_fOhm_m2": 1.13, "percent_of_channels_reflected": 27.2, "program's_estimate_of_the_k_sum's_error_in_the_conductance_percent": 0.2}, "LAK": {"specific_resistance_fOhm_m2": 0.352, "conductance_per_fOhm_m2": 0.8068, "perfect_crystal's_ballistic_conductance_per_fOhm_m2": 1.13, "percent_of_channels_reflected": 28.4, "program's_estimate_of_the_k_sum's_error_in_the_conductance_percent": 0.3}}, "clean_boundary's_specific_resistance_fOhm_m2": {"r²SCAN": 0.121, "PBEsol": 0.122, "LAK": 0.124}, "added_resistance_fOhm_m2": {"r²SCAN": 0.222, "PBEsol": 0.208, "LAK": 0.228}, "added_as_percent_of_the_clean": {"r²SCAN": 182, "PBEsol": 171, "LAK": 183}, "agreement": "All 3 methods with a value have it raise the resistance, by 171% to 183%.", "in_r²SCAN": {"guest's_neighbours_within_1.25_times_its_shortest_bonds_A": {"Cu": [2.03, 2.05, 2.08], "F": [2.53, 2.53]}, "widening_over_the_clean_boundary_A": -0.02, "grains'_slide_from_the_start_A": 0.02, "largest_change_in_a_distance_under_3.5_A_from_the_start_A": 1.31, "guest's_Bader_charge_e": -0.74}, "notes_on_the_results": {"doubts": ["From its start at the searched site the grains slid by 0.0 Å, and neighbours' distances changed by up to 1.3 Å. So the boundary has changed its form, and the added resistance includes that.", "In r²SCAN and PBEsol and LAK this cell or the clean one lacks the second, refined self-consistent run, so their difference is less sure.", "An atom moved by 0.5 Å in the last relaxation, so this form differs from the bicrystal's."]}}], "the_boundary": {"about": "In r²SCAN, for the clean boundary in the periodic bicrystal. A bond joins atoms within 3.05 Å. An atom is disturbed if its neighbours lie, as a root mean square, over a tenth of the shortest bond from their places in either grain. The grains are distorted even in their middles, so the bicrystal's two boundaries interact. ", "lattice_constants_A": [3.576, 3.576, 3.576], "energy_J_m2": 0.767, "excess_volume_A3_per_A2": 0.1, "repeat's_area_A2": 33.2, "the_boundary's_plane_is": "a glide plane", "disturbed_atoms_per_nm2": 72.3, "net_bonds_missing_per_nm2": 6.0, "shortest_distances_A": {"bicrystal": {"Cu–Cu": 2.41}, "bulk": {"Cu–Cu": 2.53}}}, "structure_at_3.01_guests_per_nm2": {"guest's_place_among_the_atoms_between_counted_from_0": 32, "repeat_in_the_plane_A": [[2.5284, 0.0, 0.0], [0.0, 13.1378, 0.0]], "lower_crystal": {"fills_the_heights_below_A": -0.305, "vectors_A": [[-2.5284, 0.0, 0.0], [1.2642, -6.5689, 0.0], [0.0, 2.4329, 0.6881]], "atoms_A": [["Cu", -0.02, 3.301, 6.233]]}, "atoms_between_A": [["Cu", 2.508, 7.677, 0.035], ["Cu", 1.244, 1.101, 0.024], ["Cu", 2.508, 10.106, 0.726], ["Cu", 1.244, 3.534, 0.712], ["Cu", 2.508, 12.532, 1.405], ["Cu", 1.244, 5.968, 1.404], ["Cu", 2.508, 1.819, 2.071], ["Cu", 1.244, 8.401, 2.098], ["Cu", 2.508, 4.25, 2.76], ["Cu", 1.244, 10.833, 2.789], ["Cu", 2.508, 6.688, 3.457], ["Cu", 1.244, 0.115, 3.46], ["Cu", 2.508, 9.133, 4.157], ["Cu", 1.244, 2.527, 4.121], ["Cu", 2.508, 11.564, 4.858], ["Cu", 1.244, 4.958, 4.802], ["Cu", 2.508, 0.818, 5.529], ["Cu", 1.244, 7.425, 5.501], ["Cu", 2.508, 3.219, 6.165], ["Cu", 1.244, 9.874, 6.22], ["Cu", 2.508, 5.688, 6.816], ["Cu", 1.244, 12.27, 6.965], ["Cu", 2.508, 8.176, 7.548], ["Cu", 1.244, 1.501, 7.605], ["Cu", 1.244, 3.964, 8.157], ["Cu", 2.508, 10.584, 8.331], ["Cu", 1.244, 6.462, 8.786], ["Cu", 1.244, 8.843, 9.608], ["Cu", 2.508, 12.943, 9.13], ["Cu", 2.508, 2.289, 9.605], ["Cu", 2.508, 4.75, 10.092], ["Cu", 1.244, 11.097, 10.497], ["F", 2.509, 6.561, 11.11], ["Cu", 1.244, 0.726, 11.143], ["Cu", 2.508, 8.5, 11.782], ["Cu", 1.244, 3.218, 11.538], ["Cu", 2.508, 12.103, 12.334], ["Cu", 2.508, 5.249, 12.654], ["Cu", 1.244, 10.04, 13.165], ["Cu", 2.508, 2.871, 13.553], ["Cu", 1.244, 7.334, 13.805], ["Cu", 1.244, 0.652, 13.717], ["Cu", 1.244, 4.807, 14.692], ["Cu", 2.508, 11.616, 14.685], ["Cu", 2.508, 9.065, 15.166], ["Cu", 2.508, 6.603, 15.902], ["Cu", 1.244, 2.389, 15.557], ["Cu", 1.244, 13.167, 16.136], ["Cu", 2.508, 4.162, 16.764], ["Cu", 1.244, 10.7, 16.663], ["Cu", 1.244, 8.289, 17.279], ["Cu", 2.508, 1.684, 17.543], ["Cu", 1.244, 5.883, 18.022], ["Cu", 2.508, 12.36, 18.126], ["Cu", 2.508, 9.944, 18.731], ["Cu", 1.244, 3.418, 18.801], ["Cu", 2.508, 7.546, 19.395], ["Cu", 1.244, 0.919, 19.523], ["Cu", 2.508, 5.117, 20.103], ["Cu", 1.244, 11.619, 20.159], ["Cu", 2.508, 2.644, 20.83], ["Cu", 1.244, 9.203, 20.807], ["Cu", 2.508, 0.181, 21.539], ["Cu", 1.244, 6.785, 21.476], ["Cu", 2.508, 10.882, 22.202], ["Cu", 1.244, 4.345, 22.164], ["Cu", 2.508, 8.453, 22.869], ["Cu", 1.244, 1.891, 22.875], ["Cu", 2.508, 6.023, 23.543], ["Cu", 1.244, 12.58, 23.57], ["Cu", 2.508, 3.584, 24.225], ["Cu", 1.244, 10.138, 24.244], ["Cu", 2.508, 1.141, 24.926], ["Cu", 1.244, 7.702, 24.925]], "upper_crystal": {"fills_the_heights_above_A": 25.258, "vectors_A": [[2.5284, 0.0, 0.0], [-1.2642, 6.5689, 0.0], [0.0, -2.4329, 0.6881]], "atoms_A": [["Cu", -0.02, 9.885, 18.72]]}}, "notes_on_the_results": {"doubts": ["The bicrystal in which it was searched was distorted even in its grains' middles, so thicker grains may have another form."]}, "run_times": ["r²SCAN relaxation between two leads, in our DFT code (114 atoms): 21 s on one H200.", "r²SCAN relaxation of a bicrystal and its third vector, in our DFT code, 2 runs (216 atoms): 13 to 25 s each on one H100.", "r²SCAN relaxation between two leads, in our DFT code, in which at least one calculation stopped for want of memory: 446 s on 32 vCPUs (AMD EPYC).", "r²SCAN relaxation between two leads, in our DFT code (342 atoms): 114 s on one H100.", "r²SCAN transmission in our DFT code, 3 runs (162 to 486 atoms): 139 to 1,027 s each on one H100.", "PBEsol transmission in our DFT code, 2 runs (162 to 486 atoms): 139 to 838 s each on one H100.", "LAK transmission in our DFT code, 3 runs (162 to 486 atoms): 130 to 934 s each on one H100.", "PBEsol transmission in our DFT code (162 atoms): 2,014 s on 32 vCPUs (Intel Xeon).", "r²SCAN relaxation of a bicrystal and its third vector, in our DFT code, 2 runs (72 atoms): 60 to 601 s each on 16 vCPUs (AMD EPYC 9755, Intel Xeon 6975P-C).", "r²SCAN relaxation between two leads, in our DFT code (114 atoms): 672 s on 32 vCPUs (AMD EPYC)."]}